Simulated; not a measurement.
{"formula": "BaFe2Se3", "space_group": "P2_1", "property": "the elastic constants, and the bulk, shear and Young's moduli, in a hybrid", "method": {"name": "small strains in a hybrid, starting from the crystal as relaxed in r²SCAN0", "program": "dft", "run_in": "r²SCAN0", "as_run": ["There are no elastic constants in r²SCAN0. We keep it to crystals with fewer electrons or more symmetry."], "in_general": "The crystal is strained slightly along each independent direction, in the hybrid that relaxed it and its own magnetic order. Each cell's atoms are relaxed on a coarse k-mesh, and r²SCAN's change of stress on a fine one corrects for that, except in a magnetic or correlated insulator, or where a strain nearly closes r²SCAN's gap. The moduli are Hill's means at 0 K. The DFT code relaxes the crystal and each strained cell's atoms, and gives the stresses. Our own scripts combine them and fit the constants."}, "structure": {"cell": {"a": 5.352, "b": 12.389, "c": 9.81, "beta": 90.04}, "sites": [["Ba", "2a", 0.0005, 0, 0.2238], ["Ba", "2a", 0.4998, 0.6208, 0.2749], ["Fe", "2a", 0.2348, 0.2954, 0.4288], ["Fe", "2a", 0.237, 0.3234, 0.0928], ["Fe", "2a", 0.2627, 0.7964, 0.5917], ["Fe", "2a", 0.2661, 0.8239, 0.9276], ["Se", "2a", 0.0033, 0.2309, 0.9107], ["Se", "2a", 0.0073, 0.9244, 0.7325], ["Se", "2a", 0.0103, 0.6471, 0.4889], ["Se", "2a", 0.4897, 0.472, 0.9891], ["Se", "2a", 0.493, 0.1952, 0.2334], ["Se", "2a", 0.4967, 0.8877, 0.4086]], "relaxed_in": "r²SCAN0", "starting_structure": "a measured one from the Crystallography Open Database"}, "values": {"bulk_modulus_in_GPa": null, "shear_modulus_in_GPa": null, "Young's_modulus_in_GPa": null}, "notes_on_the_results": {"notes": ["There are no elastic constants in r²SCAN0. We keep it to crystals with fewer electrons or more symmetry."]}}